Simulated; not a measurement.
{"series": "Ions by the loss of NMe2 from HfCl₃₋ₙ(NMe2)ₙ, in the gas", "what_changes": "the number of Cl ligands that NMe2 replaces, n", "about": "These values are gathered from the members' own records, and the series may have further members that aren't given here. A pair of members is compared in the methods that have both. The methods disagree on it if two put it in opposite orders, each by more than any stated margin, and it's otherwise too close to tell if one is within that margin. Signs are counted likewise. A percentage is null where the mean size is within the margin. Agreement between methods doesn't show that they're right.", "quantities": [{"quantity": "the threshold at 0 K of dissociative attachment, with the electron on what is lost, in eV", "methods_and_checks": ["A threshold is the least energy that an electron has to bring for the parts at rest, with no barrier or resonance calculated, and a negative one means that the step gives out energy. Single points in PySCF, in a triple-zeta basis with diffuse functions (quadruple zeta for CCSD(T)), on ωB97X-D3(BJ) structures, with a shared spin–orbit shift and, unless the value is vertical, zero-point energy. A member may never have been made. Each ion has the lowest form that any start reached. Other isomers weren't searched for, and may lie lower. Thresholds of attachment aren't checked against measurements."], "members": [{"member": "e⁻ + HfCl2(NMe2) → HfCl2 + NMe2⁻", "note": "In the reference determinant of CCSD(T), HfCl2 is a mixture of spins (⟨S²⟩ is 0.51, against 0.00 for a pure singlet), which makes CCSD(T) and B2GP-PLYP-D3(BJ) less sure.", "ωB97M-V": 3.47, "PBE0-D3(BJ)": 3.7, "r²SCAN-D4": 3.75, "B2GP-PLYP-D3(BJ)": 3.75, "CCSD(T)": 3.59}, {"member": "e⁻ + HfCl(NMe2)2 → HfCl(NMe2) + NMe2⁻", "ωB97M-V": 3.32, "PBE0-D3(BJ)": 3.56, "r²SCAN-D4": 3.55, "B2GP-PLYP-D3(BJ)": 3.47}, {"member": "e⁻ + Hf(NMe2)3 → Hf(NMe2)2 + NMe2⁻", "ωB97M-V": 3.16, "PBE0-D3(BJ)": 3.35, "r²SCAN-D4": 3.52, "B2GP-PLYP-D3(BJ)": 3.33}], "agreement": {"margin": 0.05, "all methods": {"on_each_member's_sign": {"agree": 3, "disagree": 0}, "on_each_pair's_order": {"agree": 2, "disagree": 0, "too_close_to_tell": 1}}, "PBE0-D3(BJ) against ωB97M-V": {"on_each_member's_sign": {"agree": 3, "disagree": 0}, "on_each_pair's_order": {"agree": 3, "disagree": 0}, "mean_difference": 0.22, "mean_absolute_difference_as_percent_of_the_mean_size": 6.6, "mean_absolute_difference_in_changes_between_members_as_percent_of_their_mean_size": 16.1}, "r²SCAN-D4 against ωB97M-V": {"on_each_member's_sign": {"agree": 3, "disagree": 0}, "on_each_pair's_order": {"agree": 2, "disagree": 0, "too_close_to_tell": 1}, "mean_difference": 0.29, "mean_absolute_difference_as_percent_of_the_mean_size": 8.7, "mean_absolute_difference_in_changes_between_members_as_percent_of_their_mean_size": 41.9}, "B2GP-PLYP-D3(BJ) against ωB97M-V": {"on_each_member's_sign": {"agree": 3, "disagree": 0}, "on_each_pair's_order": {"agree": 3, "disagree": 0}, "mean_difference": 0.2, "mean_absolute_difference_as_percent_of_the_mean_size": 6.0, "mean_absolute_difference_in_changes_between_members_as_percent_of_their_mean_size": 41.9}}}, {"quantity": "the threshold at 0 K of dissociative ionisation, in eV", "methods_and_checks": ["A threshold is the least energy that an electron has to bring for the parts at rest, with no barrier or resonance calculated, and a negative one means that the step gives out energy. Single points in PySCF, in a triple-zeta basis with diffuse functions (quadruple zeta for CCSD(T)), on ωB97X-D3(BJ) structures, with a shared spin–orbit shift and, unless the value is vertical, zero-point energy. A member may never have been made. Each ion has the lowest form that any start reached. Other isomers weren't searched for, and may lie lower. The check that follows covers only the members that are marked as within it. On 16 measured thresholds of dissociative ionisation (of halomethanes, three hydrides and three carbonyls), ωB97M-V is off by a mean of 0.25 eV (2.1%), which passes the limit of 3% that was set beforehand, as do its trends."], "members": [{"member": "e⁻ + HfCl2(NMe2) → HfCl2⁺ + NMe2 + 2 e⁻", "ωB97M-V": 11.6, "PBE0-D3(BJ)": 11.51, "r²SCAN-D4": 11.5, "B2GP-PLYP-D3(BJ)": 11.68, "CCSD(T)": 11.72}, {"member": "e⁻ + HfCl(NMe2)2 → HfCl(NMe2)⁺ + NMe2 + 2 e⁻", "ωB97M-V": 10.43, "PBE0-D3(BJ)": 10.3, "r²SCAN-D4": 10.29, "B2GP-PLYP-D3(BJ)": 10.42}, {"member": "e⁻ + Hf(NMe2)3 → Hf(NMe2)2⁺ + NMe2 + 2 e⁻", "ωB97M-V": 9.5, "PBE0-D3(BJ)": 9.36, "r²SCAN-D4": 9.36, "B2GP-PLYP-D3(BJ)": 9.51}], "agreement": {"margin": 0.05, "all methods": {"on_each_member's_sign": {"agree": 3, "disagree": 0}, "on_each_pair's_order": {"agree": 3, "disagree": 0}}, "PBE0-D3(BJ) against ωB97M-V": {"on_each_member's_sign": {"agree": 3, "disagree": 0}, "on_each_pair's_order": {"agree": 3, "disagree": 0}, "mean_difference": -0.12, "mean_absolute_difference_as_percent_of_the_mean_size": 1.1, "mean_absolute_difference_in_changes_between_members_as_percent_of_their_mean_size": 2.4}, "r²SCAN-D4 against ωB97M-V": {"on_each_member's_sign": {"agree": 3, "disagree": 0}, "on_each_pair's_order": {"agree": 3, "disagree": 0}, "mean_difference": -0.127, "mean_absolute_difference_as_percent_of_the_mean_size": 1.2, "mean_absolute_difference_in_changes_between_members_as_percent_of_their_mean_size": 1.9}, "B2GP-PLYP-D3(BJ) against ωB97M-V": {"on_each_member's_sign": {"agree": 3, "disagree": 0}, "on_each_pair's_order": {"agree": 3, "disagree": 0}, "mean_difference": 0.0267, "mean_absolute_difference_as_percent_of_the_mean_size": 0.3, "mean_absolute_difference_in_changes_between_members_as_percent_of_their_mean_size": 4.3}}}, {"quantity": "the threshold at 0 K of dissociative attachment, with the electron on what remains, in eV", "methods_and_checks": ["A threshold is the least energy that an electron has to bring for the parts at rest, with no barrier or resonance calculated, and a negative one means that the step gives out energy. Single points in PySCF, in a triple-zeta basis with diffuse functions (quadruple zeta for CCSD(T)), on ωB97X-D3(BJ) structures, with a shared spin–orbit shift and, unless the value is vertical, zero-point energy. A member may never have been made. Each ion has the lowest form that any start reached. Other isomers weren't searched for, and may lie lower. Thresholds of attachment aren't checked against measurements."], "members": [{"member": "e⁻ + HfCl2(NMe2) → HfCl2⁻ + NMe2", "ωB97M-V": 2.68, "PBE0-D3(BJ)": 2.82, "r²SCAN-D4": 2.92, "B2GP-PLYP-D3(BJ)": 2.86, "CCSD(T)": 2.76}, {"member": "e⁻ + HfCl(NMe2)2 → HfCl(NMe2)⁻ + NMe2", "ωB97M-V": 3.24, "PBE0-D3(BJ)": 3.3, "r²SCAN-D4": 3.36, "B2GP-PLYP-D3(BJ)": 3.38}, {"member": "e⁻ + Hf(NMe2)3 → Hf(NMe2)2⁻ + NMe2", "ωB97M-V": 3.72, "PBE0-D3(BJ)": 3.66, "r²SCAN-D4": 3.67, "B2GP-PLYP-D3(BJ)": 3.85}], "agreement": {"margin": 0.05, "all methods": {"on_each_member's_sign": {"agree": 3, "disagree": 0}, "on_each_pair's_order": {"agree": 3, "disagree": 0}}, "PBE0-D3(BJ) against ωB97M-V": {"on_each_member's_sign": {"agree": 3, "disagree": 0}, "on_each_pair's_order": {"agree": 3, "disagree": 0}, "mean_difference": 0.0467, "mean_absolute_difference_as_percent_of_the_mean_size": 2.7, "mean_absolute_difference_in_changes_between_members_as_percent_of_their_mean_size": 19.2}, "r²SCAN-D4 against ωB97M-V": {"on_each_member's_sign": {"agree": 3, "disagree": 0}, "on_each_pair's_order": {"agree": 3, "disagree": 0}, "mean_difference": 0.103, "mean_absolute_difference_as_percent_of_the_mean_size": 4.3, "mean_absolute_difference_in_changes_between_members_as_percent_of_their_mean_size": 27.9}, "B2GP-PLYP-D3(BJ) against ωB97M-V": {"on_each_member's_sign": {"agree": 3, "disagree": 0}, "on_each_pair's_order": {"agree": 3, "disagree": 0}, "mean_difference": 0.15, "mean_absolute_difference_as_percent_of_the_mean_size": 4.7, "mean_absolute_difference_in_changes_between_members_as_percent_of_their_mean_size": 4.8}}}]}